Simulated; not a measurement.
{"series": "Binding of L, with a charge of −2, to give Bi(III) with 1 × L, at a net charge of +1", "what_changes": "the ligand L", "about": "These values are gathered from the members' own records, and the series may have further members that aren't given here. A pair of members is compared in the methods that have both. The methods disagree on it if two put it in opposite orders, each by more than any stated margin, and it's otherwise too close to tell if one is within that margin. Signs are counted likewise. A percentage is null where the mean size is within the margin. Agreement between methods doesn't show that they're right.", "quantities": [{"quantity": "log₁₀ K of binding, with 12 outer waters", "methods_and_checks": ["Single points in def2-TZVPD and SMD water, with any CCSD(T) in a local approximation (DLPNO) and near its basis limit, on B3LYP-D4's structures and vibrations of the lowest forms that a learned potential proposed, at 25 °C. Any CCSD(T) has ωB97M-V's outer waters. All methods share their arrangements, which scatter by about 6 kJ/mol a solute, so small differences between members may be chance. Against 553 binding constants that were measured, or follow from measured constants, ωB97M-V's values with 12 outer waters were 2.5 powers of ten off on average (50% of their mean size), with a mean error of +1.8. The other methods' average misses were: PBE0-D3(BJ) 3.3, r²SCAN-D4 2.9, CCSD(T) 2.5 (on 131). Between like-charged cases that differ only in the ion or the ligand, the 2741 changes were off by 67% of their measured mean size, and 92% of the 1754 of a power of ten or more had the right sign. Within one oxidation state, the 2708 changes were off by 67% of their measured mean size, and 92% of the 1736 of a power of ten or more had the right sign. The check of ωB97M-V, whose marks were 2 powers of ten, 50% and 85%, was missed."], "members": [{"member": "1-hydroxyethane-1,1-diphosphonate, as C₂H₆O₇P₂²⁻", "note": "[Bi(H₂O)₈]³⁺ + C₂H₆O₇P₂²⁻ ⇌ [Bi(C₂H₆O₇P₂)(H₂O)₆]⁺ + 2 H₂O.", "ωB97M-V": 9.9, "PBE0-D3(BJ)": 10.4, "r²SCAN-D4": 8.6}, {"member": "L-tartrate, as C₄H₄O₆²⁻", "note": "[Bi(H₂O)₈]³⁺ + C₄H₄O₆²⁻ ⇌ [Bi(C₄H₄O₆)(H₂O)₅]⁺ + 3 H₂O.", "ωB97M-V": 7.9, "PBE0-D3(BJ)": 10.6, "r²SCAN-D4": 8.9}, {"member": "catecholate, as C₆H₄O₂²⁻", "note": "[Bi(H₂O)₈]³⁺ + C₆H₄O₂²⁻ ⇌ [Bi(C₆H₄O₂)(H₂O)₃]⁺ + 5 H₂O.", "ωB97M-V": 22.4, "PBE0-D3(BJ)": 24.3, "r²SCAN-D4": 20.3, "CCSD(T)": 27.2}, {"member": "oxalate, as C₂O₄²⁻", "note": "[Bi(H₂O)₈]³⁺ + C₂O₄²⁻ ⇌ [Bi(C₂O₄)(H₂O)₆]⁺ + 2 H₂O.", "ωB97M-V": 12.9, "PBE0-D3(BJ)": 13.6, "r²SCAN-D4": 13.0, "CCSD(T)": 17.0}, {"member": "phosphate, as HPO₄²⁻", "note": "[Bi(H₂O)₈]³⁺ + HPO₄²⁻ ⇌ [Bi(H₂PO₄)(OH)(H₂O)₄]⁺ + 3 H₂O.", "ωB97M-V": 5.6, "PBE0-D3(BJ)": 6.4, "r²SCAN-D4": 4.0, "CCSD(T)": 9.1}, {"member": "sulfate, as SO₄²⁻", "note": "[Bi(H₂O)₈]³⁺ + SO₄²⁻ ⇌ [Bi(SO₄)(H₂O)₆]⁺ + 2 H₂O.", "ωB97M-V": 5.5, "PBE0-D3(BJ)": 8.3, "r²SCAN-D4": 6.1, "CCSD(T)": 8.7}], "agreement": {"margin": 0.5, "all methods": {"on_each_member's_sign": {"agree": 6, "disagree": 0}, "on_each_pair's_order": {"agree": 13, "disagree": 0, "too_close_to_tell": 2}}, "PBE0-D3(BJ) against ωB97M-V": {"on_each_member's_sign": {"agree": 6, "disagree": 0}, "on_each_pair's_order": {"agree": 13, "disagree": 0, "too_close_to_tell": 2}, "mean_difference": 1.57, "mean_absolute_difference_as_percent_of_the_mean_size": 14.6, "mean_absolute_difference_in_changes_between_members_as_percent_of_their_mean_size": 17.2}, "r²SCAN-D4 against ωB97M-V": {"on_each_member's_sign": {"agree": 6, "disagree": 0}, "on_each_pair's_order": {"agree": 13, "disagree": 0, "too_close_to_tell": 2}, "mean_difference": -0.55, "mean_absolute_difference_as_percent_of_the_mean_size": 10.4, "mean_absolute_difference_in_changes_between_members_as_percent_of_their_mean_size": 21.7}, "CCSD(T) against ωB97M-V": {"on_each_member's_sign": {"agree": 4, "disagree": 0}, "on_each_pair's_order": {"agree": 5, "disagree": 0, "too_close_to_tell": 1}, "mean_difference": 3.9, "mean_absolute_difference_as_percent_of_the_mean_size": 33.6, "mean_absolute_difference_in_changes_between_members_as_percent_of_their_mean_size": 9.3}}}, {"quantity": "log₁₀ K of binding, with no outer waters", "methods_and_checks": ["Single points in def2-TZVPD and SMD water, with any CCSD(T) in a local approximation (DLPNO) and near its basis limit, on B3LYP-D4's structures and vibrations of the lowest forms that a learned potential proposed, at 25 °C. Each species' form was chosen by ωB97M-V, allowing for outer waters, and so needn't be its lowest without them, or in another method. Against 553 binding constants that were measured, or follow from measured constants, ωB97M-V's values with no outer waters were 9.3 powers of ten off on average (185% of their mean size), with a mean error of +9.3. The other methods' average misses were: PBE0-D3(BJ) 10.0, r²SCAN-D4 10.1, LC-ωPBE-D3(BJ) 10.4, CCSD(T) 9.1 (on 188). Between like-charged cases that differ only in the ion or the ligand, the 2741 changes were off by 121% of their measured mean size, and 93% of the 1754 of a power of ten or more had the right sign. Within one oxidation state, the 2708 changes were off by 120% of their measured mean size, and 93% of the 1736 of a power of ten or more had the right sign. The check of ωB97M-V, whose marks were 2 powers of ten, 50% and 85%, was missed."], "members": [{"member": "1-hydroxyethane-1,1-diphosphonate, as C₂H₆O₇P₂²⁻", "note": "[Bi(H₂O)₈]³⁺ + C₂H₆O₇P₂²⁻ ⇌ [Bi(C₂H₆O₇P₂)(H₂O)₆]⁺ + 2 H₂O.", "ωB97M-V": 19.0, "PBE0-D3(BJ)": 19.8, "r²SCAN-D4": 18.6, "LC-ωPBE-D3(BJ)": 20.3}, {"member": "L-tartrate, as C₄H₄O₆²⁻", "note": "[Bi(H₂O)₈]³⁺ + C₄H₄O₆²⁻ ⇌ [Bi(C₄H₄O₆)(H₂O)₅]⁺ + 3 H₂O.", "ωB97M-V": 17.2, "PBE0-D3(BJ)": 17.1, "r²SCAN-D4": 16.3, "LC-ωPBE-D3(BJ)": 17.9}, {"member": "catecholate, as C₆H₄O₂²⁻", "note": "[Bi(H₂O)₈]³⁺ + C₆H₄O₂²⁻ ⇌ [Bi(C₆H₄O₂)(H₂O)₃]⁺ + 5 H₂O.", "ωB97M-V": 43.4, "PBE0-D3(BJ)": 43.2, "r²SCAN-D4": 40.8, "LC-ωPBE-D3(BJ)": 45.8, "CCSD(T)": 48.2}, {"member": "oxalate, as C₂O₄²⁻", "note": "[Bi(H₂O)₈]³⁺ + C₂O₄²⁻ ⇌ [Bi(C₂O₄)(H₂O)₆]⁺ + 2 H₂O.", "ωB97M-V": 20.1, "PBE0-D3(BJ)": 19.7, "r²SCAN-D4": 19.9, "LC-ωPBE-D3(BJ)": 20.3, "CCSD(T)": 24.2}, {"member": "phosphate, as HPO₄²⁻", "note": "[Bi(H₂O)₈]³⁺ + HPO₄²⁻ ⇌ [Bi(H₂PO₄)(OH)(H₂O)₄]⁺ + 3 H₂O.", "ωB97M-V": 22.2, "PBE0-D3(BJ)": 23.1, "r²SCAN-D4": 22.2, "LC-ωPBE-D3(BJ)": 23.4, "CCSD(T)": 25.7}, {"member": "sulfate, as SO₄²⁻", "note": "[Bi(H₂O)₈]³⁺ + SO₄²⁻ ⇌ [Bi(SO₄)(H₂O)₆]⁺ + 2 H₂O.", "ωB97M-V": 13.6, "PBE0-D3(BJ)": 15.5, "r²SCAN-D4": 14.9, "LC-ωPBE-D3(BJ)": 14.6, "CCSD(T)": 16.8}], "agreement": {"margin": 0.5, "all methods": {"on_each_member's_sign": {"agree": 6, "disagree": 0}, "on_each_pair's_order": {"agree": 14, "disagree": 0, "too_close_to_tell": 1}}, "PBE0-D3(BJ) against ωB97M-V": {"on_each_member's_sign": {"agree": 6, "disagree": 0}, "on_each_pair's_order": {"agree": 14, "disagree": 0, "too_close_to_tell": 1}, "mean_difference": 0.483, "mean_absolute_difference_as_percent_of_the_mean_size": 3.2, "mean_absolute_difference_in_changes_between_members_as_percent_of_their_mean_size": 9.5}, "r²SCAN-D4 against ωB97M-V": {"on_each_member's_sign": {"agree": 6, "disagree": 0}, "on_each_pair's_order": {"agree": 15, "disagree": 0}, "mean_difference": -0.467, "mean_absolute_difference_as_percent_of_the_mean_size": 4.0, "mean_absolute_difference_in_changes_between_members_as_percent_of_their_mean_size": 13.6}, "LC-ωPBE-D3(BJ) against ωB97M-V": {"on_each_member's_sign": {"agree": 6, "disagree": 0}, "on_each_pair's_order": {"agree": 14, "disagree": 0, "too_close_to_tell": 1}, "mean_difference": 1.13, "mean_absolute_difference_as_percent_of_the_mean_size": 5.0, "mean_absolute_difference_in_changes_between_members_as_percent_of_their_mean_size": 7.9}, "CCSD(T) against ωB97M-V": {"on_each_member's_sign": {"agree": 4, "disagree": 0}, "on_each_pair's_order": {"agree": 6, "disagree": 0}, "mean_difference": 3.9, "mean_absolute_difference_as_percent_of_the_mean_size": 15.7, "mean_absolute_difference_in_changes_between_members_as_percent_of_their_mean_size": 5.9}}}, {"quantity": "the product's shortest bond from the centre to that ligand, in Å", "methods_and_checks": ["B3LYP-D4 in C-PCM water, with no outer waters. Each species' form was chosen by ωB97M-V, allowing for outer waters, and so needn't be its lowest without them, or in another method."], "members": [{"member": "1-hydroxyethane-1,1-diphosphonate, as C₂H₆O₇P₂²⁻", "note": "In [Bi(C₂H₆O₇P₂)(H₂O)₆]⁺.", "B3LYP-D4": 2.311}, {"member": "L-tartrate, as C₄H₄O₆²⁻", "note": "In [Bi(C₄H₄O₆)(H₂O)₅]⁺.", "B3LYP-D4": 2.159}, {"member": "catecholate, as C₆H₄O₂²⁻", "note": "In [Bi(C₆H₄O₂)(H₂O)₃]⁺.", "B3LYP-D4": 2.153}, {"member": "oxalate, as C₂O₄²⁻", "note": "In [Bi(C₂O₄)(H₂O)₆]⁺.", "B3LYP-D4": 2.321}, {"member": "phosphate, as HPO₄²⁻", "note": "In [Bi(H₂PO₄)(OH)(H₂O)₄]⁺.", "B3LYP-D4": 2.326}, {"member": "sulfate, as SO₄²⁻", "note": "In [Bi(SO₄)(H₂O)₆]⁺.", "B3LYP-D4": 2.311}]}]}